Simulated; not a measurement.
{"formula": "Sc4SiAsS2", "space_group": "P2/m", "property": "Bader charges", "method": {"name": "r²SCAN, with Bader's analysis of the density", "program": "our DFT code", "known_error": "In our tests on over 100 crystals, our DFT code's and VASP's mean charges of an element differed by 0.01 e in the median, and by about 0.3 e at most, in perchlorates, where our DFT code's match a calculation with all the electrons."}, "notes": ["A Bader charge is not an oxidation state: in a salt it's usually smaller, and in an alloy it also counts how the atoms share the space.", "Our own script averages the atoms' charges, and gives any maximum of the density on a bond between two like atoms of a non-metal or metalloid to those atoms.", "Electrons between the atoms, as in an electride, count as an atom's unless the density has a maximum there."], "values": {"mean_charges_e": {"Sc": 1.65, "Si": -1.85, "As": -1.73, "S": -1.5}, "mean_basin_volumes_Å3": {"Sc": 11.0, "Si": 28.8, "As": 28.8, "S": 26.1}}, "structure": {"cell": {"a": 6.561, "b": 3.777, "c": 6.579, "beta": 109.36}, "sites": [["Sc", "2m", 0.2465, 0, 0.7527], ["Sc", "2n", 0.2465, 0.5, 0.248], ["Si", "1a", 0, 0, 0], ["As", "1e", 0.5, 0.5, 0], ["S", "1f", 0, 0.5, 0.5], ["S", "1g", 0.5, 0, 0.5]], "relaxed_in": "r²SCAN", "starting_structure": "a calculated one from the Alexandria database"}, "ground_state": {"method": "r²SCAN", "program": "our DFT code", "energy_above_hull_meV_per_atom": 26, "magnetic_order": "none"}, "run_times": {"this_property": ["Our DFT code, r²SCAN single point with Bader charges (8 atoms, 616 k-points): 10 s on 16 vCPUs (AMD EPYC)."]}}